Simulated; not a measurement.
{"material": "amorphous Si₅₇Al₃₃Y₁₀ oxide", "family": "silicate, aluminate and oxynitride glasses", "design": {"Al": 33, "Mg": 0, "Sr": 0, "La": 0, "Y": 10, "Sc": 0, "Ta": 0, "Ti": 0, "nitrogen": 0}, "nominal_atomic_percent": {"Si": 20.47, "Al": 11.85, "Y": 3.59, "O": 64.09}, "method": "A learned potential (a NEP fitted to r²SCAN) cooled 16 melts of about 401 atoms from 3790 K at 7 K/ps in LAMMPS. Anions were kept from pairing in the melts, and any percentage of N in the name is of the anions. The densities and neighbours are the potential's, at 300 K, over the 16 that stayed amorphous. The mean coordination counts the anions around a cation, which lie within 2.4 Å of Al, 2.1 Å of Si and 3 Å of Y. The neighbours are counted in the same way. The rest are means over small cells, which the potential quenched faster. r²SCAN in the DFT code relaxed the atoms without spin, in a cell whose volume the potential had set, and HSE06 was run on the result. A gap lies between a cell's highest filled and lowest empty levels at Γ, so tail and defect states count. The formation energy is from the elements' crystals and O₂ and N₂ molecules, with no correction. The quench is many orders of magnitude faster than any real melt's, and the glass has no hydrogen or pores, so a deposited film may be denser or lighter. This composition may crystallise or unmix when it is really melted.", "check_against_measurements": {"summary": "This method's density was compared with 56 measurements on bulk silicate, aluminate and oxynitride glasses, of which 23 were new after the potential's last refit. It was 4% low on average and 11% low at worst, in the only glass with Ta, and a change between two glasses was off by 3.7% (root mean square). Only one glass had Ti, and every one with nitrogen also had Mg, Sr, Sc, Y or La. The number density is the same quantity over the known mean mass, so it has the same errors. No deposited film was compared, and nor was any gap, formation energy or coordination number.", "properties": {"density": {"bar": "met", "least_change_taken_as_resolved": "8%"}, "number density": {"bar": "met", "least_change_taken_as_resolved": "8%"}}}, "density_g_per_cm3": {"mean": 2.669, "standard_error": 0.013}, "atoms_per_nm3": {"mean": 71.756, "standard_error": 0.329}, "mean_coordination": {"mean": 4.314, "standard_error": 0.008}, "formation_energy_ev_per_atom": {"mean": -3.061, "standard_error": 0.008}, "r2scan_gap_ev": {"mean": 4.624, "standard_error": 0.14}, "hse06_gap_ev": {"mean": 5.747, "standard_error": 0.132}, "each_glass_density_g_per_cm3": [2.612, 2.676, 2.694, 2.704, 2.656, 2.678, 2.59, 2.723, 2.69, 2.641, 2.762, 2.685, 2.596, 2.664, 2.728, 2.603], "neighbours": {"Al": {"O": {"number": 4.188, "distance_angstrom": 1.793}}, "Si": {"O": {"number": 4.002, "distance_angstrom": 1.629}}, "Y": {"O": {"number": 6.506, "distance_angstrom": 2.393}}}, "small_cells": {"asked": 6, "relaxed": 6, "with_hse06": 6, "whose_relaxation_ended_early": 0, "with_crystalline_order": 0}, "run_times": ["a learned potential's quench at 7 K/ps in LAMMPS, 4 melts to a run, 4 runs (401 atoms): 4,497 to 4,529 s each on 4 vCPUs (AMD EPYC).", "a learned potential's quench of 6 small cells in LAMMPS (78 atoms): 224 s on 4 vCPUs (AMD EPYC).", "r²SCAN relaxation, 6 runs (78 atoms): 16 to 79 s each on 16 vCPUs (AMD EPYC, Intel Xeon).", "r²SCAN single point, 6 runs (78 atoms): 6 to 12 s each on 16 vCPUs (AMD EPYC).", "HSE06 single point, 6 runs (78 atoms): 13 to 21 s each on 16 vCPUs (AMD EPYC, Intel Xeon)."]}